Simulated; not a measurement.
{"formula": "CuZnAl", "space_group": "P2_1/m", "property": "orbital make-up of the electronic states", "method": {"name": "r²SCAN, with Löwdin's projections of the states", "program": "our DFT code", "known_error": "In our tests on 61 crystals, our DFT code and VASP agreed within 0.05 eV on a centre and 1 point on a share nine times in ten, but another choice of orbitals often changes a share by 10 to 60% of itself, and typically moves a centre by 0.1 eV, or by 0.3 for an early metal's d and 0.7 for a metal's p."}, "notes": ["Our DFT code projects the states on free atoms' orbitals, made orthogonal by Löwdin's method, and our own script averages over energy, so counts and shares are approximate.", "A shell's centre is the mean energy of the middle 80% of its filled states, over all its element's atoms, and its marks are the means around their 10% and 90% points. Its count includes its share of the bonds, so a formally empty shell has one too.", "In our tests against measurement (in arXiv:1505.05245 and arXiv:2007.11150), r²SCAN put the d states of Zn and Cd 1.6 to 3.2 eV too high.", "Energies are from the Fermi level, and states are counted down to −12 eV, or −17 for Zn 3d and Al 3p. A shell may have gaps between its marks, so its centre is a mean and needn't be a level. Weight in a distant band can pull a mark far out, and the centre too.", "Densities of states are of both spins, and are converged to about 5%, except beside narrow peaks and in dips. Those at the Fermi level are averaged over about 0.1 eV, so beside a steep edge they take in its tail."], "caution": "Some of these results are doubtful; see the notes after them.", "values": {"filled_shells": {"Cu 3d": {"electrons_per_atom": 9.7, "centre_eV": -4.12, "lower_mark_eV": -5.2, "upper_mark_eV": -3.2}, "Zn 3d": {"electrons_per_atom": 9.9, "centre_eV": -8.38, "lower_mark_eV": -8.8, "upper_mark_eV": -7.8}, "Al 3p": {"electrons_per_atom": 2.9, "centre_eV": -4.66, "lower_mark_eV": -9.0, "upper_mark_eV": -1.2}}, "states_at_the_fermi_level_per_eV_per_atom": 0.13, "mean_states_per_eV_per_atom_in_ranges_from_the_fermi_level": {"−1.5 to 0 eV": 0.22, "−0.3 to 0 eV": 0.12, "0 to 0.3 eV": 0.16, "0 to 1.5 eV": 0.31}, "shares_at_the_fermi_level_percent": {"Al 3p": 46, "Cu 3d": 12, "Zn 3d": 2, "the rest": 40}, "states_at_the_fermi_level_per_eV_per_atom_of_its_element": {"Cu 3d": 0.046, "Zn 3d": 0.006, "Al 3p": 0.18}}, "structure": {"cell": {"a": 4.525, "b": 4.522, "c": 4.526, "beta": 119.68}, "sites": [["Cu", "2e", 0.0144, 0.25, 0.3356], ["Zn", "2e", 0.3414, 0.25, 0.994], ["Al", "2e", 0.6872, 0.25, 0.6698]], "relaxed_in": "r²SCAN", "starting_structure": "a calculated one from the Alexandria database"}, "ground_state": {"method": "r²SCAN", "program": "our DFT code", "energy_above_hull_meV_per_atom": 68, "magnetic_order": "none"}, "notes_on_the_results": {"notes": ["Within 1.5 eV of the Fermi level the density of states, per eV and atom and averaged over about 0.1 eV, is highest (0.40) at +0.85 eV. Within 1.5 eV of the Fermi level it is lowest (0.11) at −0.05 eV.", "The rest of the states lies in shells that aren't named, such as most elements' outer s, or in no orbital, as between the atoms. At the Fermi level it is so large that the named shells are a poor description. Most metals' empty p shells aren't projected on, so their neighbours' counts and shares take in part of that weight."]}, "run_times": {"this_property": ["Our DFT code, r²SCAN single point with density of states (6 atoms, 648 k-points, 4,335-point k-mesh for the density of states): 29 s on 16 vCPUs (Intel Xeon)."]}}